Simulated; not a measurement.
{"formula": "Na4GeO4", "space_group": "P-1", "property": "point defect", "of": {"defect": "N on O's site", "site": ["O", "2i", 0.3518, 0.846, 0.9273]}, "method": {"name": "HSE06 supercell at one k-point, with the atoms held where r²SCAN left them after a search in PBEsol, and corrected for its size", "program": "VASP 6.6.1, with our DFT code for the band gap and the permittivities, and pydefect 0.10.1 for the correction", "known_error": "Only two deep acceptors' levels were checked, which were 0.06 and 0.13 eV deeper than measured."}, "notes": ["Each charge's spin was chosen in PBEsol, at a k-point that splits degenerate levels, so a higher one may be the true one. Only the nearest neighbours are listed, so longer bonds may be left out.", "The remaining notes are on the crystal's structure and ground state.", "The gap in r²SCAN is typically 20 to 30% too narrow, by our tests."], "caution": "Some of these results are doubtful; see the notes after them.", "values": {"host_band_gap_eV": 4.66, "stable_charges": [1, 0, -1], "transition_levels": [{"charges": "+1/0", "above_valence_band_eV": 1.21, "below_conduction_band_eV": 3.45}, {"charges": "0/-1", "above_valence_band_eV": 3.24, "below_conduction_band_eV": 1.42}]}, "structure": {"cell": {"a": 5.664, "b": 5.673, "c": 8.563, "alpha": 81.3, "beta": 71.41, "gamma": 68.08}, "sites": [["Na", "2i", 0.0197, 0.2661, 0.4353], ["Na", "2i", 0.1065, 0.7288, 0.1792], ["Na", "2i", 0.2593, 0.2432, 0.013], ["Na", "2i", 0.4483, 0.2399, 0.6038], ["Ge", "2i", 0.343, 0.721, 0.755], ["O", "2i", 0.1401, 0.5305, 0.8047], ["O", "2i", 0.2042, 0.9741, 0.6239], ["O", "2i", 0.3373, 0.4702, 0.3613], ["O", "2i", 0.3518, 0.846, 0.9273]], "relaxed_in": "r²SCAN", "starting_structure": "a calculated one from the Materials Project"}, "ground_state": {"method": "r²SCAN", "program": "our DFT code", "energy_above_hull_meV_per_atom": 0, "magnetic_order": "none"}, "notes_on_the_results": {"notes": ["Charges from +1 to −1 were calculated, in a supercell of 72 atoms whose images lie 10.6 Å apart. There, at one mean-value k-point, away from Γ, VASP relaxed ten defect structures with PBEsol, and then, with r²SCAN, the best at each charge that the defect held. A relaxation stops, often at its first step in the second functional, once it is predicted to gain under 4 meV more in the first or 8 meV in the second, and that gain is counted. One that runs out of steps may have up to 50 meV left. The size correction (after Kumagai and Oba) uses a static permittivity of 5.8 to 7.2 by axis. Of three sites it is on the one that is lowest at a charge of −1, by 0.24 and 0.26 eV in PBEsol. Its other charges were started only there, and on another site its levels may differ. Of the four sites that O has, only three were calculated.", "VASP then ran HSE06 on three of the defect's structures and on the perfect cell, with the atoms held. Those are the states that were stable in r²SCAN or might become so, and the hybrid hasn't tested any other charge. The valence-band top is the perfect cell's highest level, moved by r²SCAN's step from its k-point to the true top, and the gap of 4.7 eV is HSE06's by our DFT code.", "As the Fermi level rises through the gap, the defect's charge goes from +1 to 0, then −1. (+1/0) lies 1.21 eV above the valence-band top and 3.45 eV below the conduction-band bottom. (0/−1) lies 3.24 eV above the valence-band top and 1.42 eV below the conduction-band bottom.", "Counting from the valence-band top, the study from r²SCAN's energies, in the same gap, has (+1/0) at 1.19 eV; (0/−1) at 3.17 eV.", "At a charge of −1, it has 1 Ge at 1.77 Å and 3 Na at 2.28 to 2.33 Å, where O had 1 Ge at 1.75 Å and 3 Na at 2.27 to 2.32 Å. At a charge of 0, with one unpaired electron and 86% of the atoms' spin on one N, it has 1 Ge at 1.83 Å and 3 Na at 2.34 to 2.40 Å, where O had 1 Ge at 1.75 Å and 3 Na at 2.27 to 2.32 Å. At a charge of +1, with two unpaired electrons and 84% of the atoms' spin on one N, it has 1 Ge at 1.92 Å and 3 Na at 2.47 to 2.50 Å, where O had 1 Ge at 1.75 Å and 3 Na at 2.27 to 2.32 Å.", "HSE06 often makes so wide a gap too narrow, by a few tenths of an eV or, in the widest, by over 2 eV, so levels may lie further from one edge or both than is given, and one just inside the true gap may be missed."]}, "run_times": {"this_property": ["Our DFT code, r²SCAN single point (18 atoms, 48 k-points): 15 s on 4 vCPUs (AMD EPYC).", "Our DFT code, HSE06 single point with band energies (18 atoms, 24 k-points, bands at 2 k-points): 78 s on 16 vCPUs (AMD EPYC).", "Our DFT code, r²SCAN single point with band energies (18 atoms, 75 k-points, bands at 4 k-points): 7 s on 16 vCPUs (AMD EPYC).", "Our DFT code, r²SCAN DFPT Γ-point phonons, permittivity and Born charges with their ground state (18 atoms, 48 k-points, further k-points of its own for the field's response): 52 s on 16 vCPUs (AMD EPYC).", "pydefect, finite-size charge corrections, 11 runs: 2 to 3 s each on 4 vCPUs, summing to 25 s.", "Its runs, timed or not, include those on the perfect crystal, and the semilocal search for the defect's structures."]}}